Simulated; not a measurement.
{"formula": "TaW4Cr", "space_group": "P4/mmm", "property": "optical response and colour of a metal", "method": {"name": "r²SCAN", "program": "dft", "known_error": "In our tests on 21 metals, its reflectance near 633 nm missed the measured one by 4 percentage points in the median, but by 19 to 28 in copper, TiN and AuAl₂, and in an earlier test by 38 in VN."}, "notes": ["The spectrum is that of independent particles, without local fields or spin–orbit coupling. The free electrons' damping isn't calculated, but taken as 0.1 eV. The transitions between bands are smeared by 0.1 eV, and their lifetimes, which would smooth peaks and dips, are left out.", "A reflectance is a flat surface's at normal incidence, and the colour is that of its mirror reflection in daylight. They and ε are means over polarisations. The film is free-standing and has that mean ε, and the sunlight is AM1.5G. The sphere is far smaller than the wavelength, and a value for a range is a mean over photon energy.", "The lowest plasmon is taken as the first energy at which ε₁ rises through zero with an ε₂ under 2, or under 5 if that zero is sharp.", "The remaining notes are on the crystal's structure and ground state.", "r²SCAN puts the magnetic metals Cr, Fe and Co too low in energy beside many of their compounds, so one that has been made can seem unstable, most of all where that element is among its competing phases."], "values": {"unscreened_plasma_energy_of_free_electrons_eV": 6.47, "least_unscreened_plasma_energy_over_polarisations_eV": 6.09, "polarisation_of_plasmon_and_onset": "none, as they are those of the mean ε", "lowest_plasmon_eV": null, "interband_onset_eV": null, "reflectance_percent": {"450 nm": 55, "550 nm": 56, "633 nm": 56, "650 nm": 57}, "permittivity_at_633_nm": {"ε1": 0.6, "ε2": 24}, "interband_ε2": {"0.5 eV": 30, "0.75 eV": 28, "1 eV": 37, "1.25 eV": 39, "1.5 eV": 36, "2 eV": 24, "3 eV": 20, "5 eV": 22}, "colour_CIELAB": {"L*": 80, "a*": -1, "b*": 1, "C*": 1}, "sunlight_absorbed_by_an_opaque_piece_percent": 37, "daylight_through_a_10_nm_film_percent": 17, "width_of_hyperbolic_range_eV": 0.0, "absorption_of_a_small_sphere_in_water_um2_per_um3": {"400 to 700 nm": 11, "700 to 1350 nm": 4.0}, "mean_interband_ε2_from_800_to_2500_nm": 34}, "structure": {"cell": {"a": 3.139, "c": 9.442}, "sites": [["Ta", "1a", 0, 0, 0], ["W", "2g", 0, 0, 0.3428], ["W", "2h", 0.5, 0.5, 0.1762], ["Cr", "1d", 0.5, 0.5, 0.5]], "relaxed_in": "r²SCAN", "starting_structure": "a calculated one from the Alexandria database"}, "ground_state": {"method": "r²SCAN", "program": "dft", "energy_above_hull_meV_per_atom": 100, "magnetic_order": "none"}, "notes_on_the_results": {"notes": ["The free electrons' plasma energy is 6.47 eV (6.7 across c and 6.1 along c). The mean ε₁ first rises through zero at 1.93 eV, but with an ε₂ of 25 that is too damped to count as a plasmon. The mean ε has no plasmon up to 24 eV.", "Up to 8 eV, the mean ε₂ of the transitions between bands has local peaks of 39 at 1.2 eV and 22 at 5.0 eV. It is already over 1 at 0.3 eV, the lowest energy that is looked at, so no onset is given.", "The absorption of a small sphere of it in water has no strong, clear peak between 0.5 and 5 eV, but rises to 24 μm² per μm³ by 5 eV. The sphere's plasmon needs ε₁ near −3.5 and a small ε₂.", "From 2.62 eV to 3.25 eV, ε₁ is negative for one polarisation and positive for another, and that is the widest of several such stretches. But to count as hyperbolic it has to be larger in size than ε₂ in both, and no such range is 0.05 eV wide. Within that stretch it comes nearest at 3.00 eV, where ε is −1.4 + 20i across c and 2.0 + 19i along c."]}, "run_times": {"this_property": ["r²SCAN single point with independent-particle optics (6 atoms, 588 k-points, 147-point k-mesh for the optics, 102 bands, k·p interpolation between the k-points): 60 s on 4 vCPUs (AMD EPYC)."]}}